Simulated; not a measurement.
{"formula": "AgCd2AlO4", "space_group": "I-42m", "property": "point defect", "of": {"defect": "In on Cd's site"}, "method": {"name": "r²SCAN supercell at one k-point, searched from several starting structures in PBEsol, corrected for its size, and set against HSE06's band edges", "program": "VASP 6.6.1, with our DFT code for the band edges and the permittivity, and pydefect 0.10.1 for the correction"}, "notes": ["Charges from +1 to −1 were calculated, in a supercell of 64 atoms whose images lie 10.2 Å apart. There, at one mean-value k-point, away from Γ, VASP relaxed ten defect structures with PBEsol, and then, with r²SCAN, the best at each charge that the defect held. A relaxation stops, often at its first step in the second functional, once it is predicted to gain under 4 meV more in the first or 8 meV in the second, and that gain is counted. One that runs out of steps may have up to 50 meV left. The size correction (after Kumagai and Oba) uses a static permittivity of 9.7 to 19.1 by axis.", "Only the nearest neighbours are listed, so longer bonds may be left out.", "The remaining notes are on the crystal's structure and ground state.", "r²SCAN puts Cu's and Ag's filled d levels too high, so such a compound's gap is typically 0.8 to 1.5 eV too narrow, and can close."], "caution": "Some of these results are doubtful; see the notes after them.", "structure": {"cell": {"a": 5.116, "c": 8.756}, "sites": [["Ag", "2a", 0, 0, 0], ["Cd", "4d", 0, 0.5, 0.25], ["Al", "2b", 0, 0, 0.5], ["O", "8i", 0.2011, 0.2011, 0.3854]], "relaxed_in": "r²SCAN", "starting_structure": "a calculated one from the Alexandria database"}, "values": {"host_band_gap_eV": 1.36, "stable_charges": [1, 0], "transition_levels": [{"charges": "+1/0", "above_valence_band_eV": 1.34, "below_conduction_band_eV": 0.02, "kind": "shallow donor"}], "formation_energy_with_fermi_level_at_valence_band_top_eV": {"+1": -0.95, "0": 0.39}, "formation_energy_with_fermi_level_in_mid_gap_eV": -0.27, "growth_for_these_energies": {"chemical_potentials_from_elements_at_0_K_eV": {"In": -3.31, "Cd": -1.6}, "in_equilibrium_with": ["the phases into which the crystal would decompose, in its place", "elemental Ag", "solid CdO from the Materials Project", "solid AgAlO₂ from the Materials Project", "solid Al₂O₃ from the Materials Project", "solid CdIn₂O₄ from the Materials Project"]}}, "ground_state": {"method": "r²SCAN", "program": "our DFT code", "energy_above_hull_meV_per_atom": 93, "magnetic_order": "none"}, "notes_on_the_results": {"notes": ["Aligned by the mean electrostatic potential, HSE06's valence-band top lies 0.81 eV below r²SCAN's, and its conduction-band bottom 0.30 eV above r²SCAN's, whose gap is 0.25 eV with the supercell's settings. Unless it is said below, a deep level stays put while those edges move, so its depth changes by that edge's shift.", "The level (+1/0) is shallow: no deeper state of its electron was found by a search that began in PBEsol, and a hydrogen-like model with a calculated band mass of 0.24 free-electron masses binds it by roughly 0.022 eV.", "At a charge of +1, it has 4 O at 2.07 Å, where Cd had 4 O at 2.19 Å.", "By these energies the crystal can't form from O₂ at 1000 K and 1 bar (−1.10 eV for O), so, of the growths that its competing phases allow, the one that needs the least of that gas is taken, whether or not it is the best. These energies put the crystal 93 meV per atom above its competing phases of other formulas, so it is taken as level with them, which narrows the chemical potentials' range or fixes them.", "At a charge of −1 the extra electrons spread widely from each of the search's usual starting structures that settled in PBEsol, whose conduction band lies too low. So four distorted starting structures were relaxed again at a k-point where that band lies 0.90 eV higher. None gave a settled structure with those electrons localised in the gap. A DX centre isn't ruled out.", "With the Fermi level less than 0.95 eV above the valence-band top its energy is below zero, so it would form until it had pushed the Fermi level back. No growth is in equilibrium with so unstable a crystal. Its own atoms' chemical potentials are on average 0.09 eV higher than those that are used, and one element's may be many times that, which would shift the formation energies, but not the levels."], "on_the_method": {"known_error": "Twenty donors' levels were 0.15 eV from measured ones on average, but the seven deeper than 0.1 eV were 0.4 off and the worst 1.4; formation energies were 0.5 eV off for Schottky and Frenkel pairs, nearly all in halides, and a like calculation of neutral oxygen vacancies was 0.8 eV off."}}, "run_times": {"this_property": ["Our DFT code, r²SCAN single point (8 atoms, 75 k-points): 6 s on 4 vCPUs (AMD EPYC).", "Our DFT code, HSE06 single point with band energies (8 atoms, 147 k-points, bands at 2 k-points): 8.9 min on 16 vCPUs (AMD EPYC).", "Our DFT code, r²SCAN single point with band energies (8 atoms, 6×6×6 k-mesh, bands at 4 k-points): 7 s on 4 vCPUs (AMD EPYC).", "Our DFT code, r²SCAN DFPT Γ-point phonons, permittivity and Born charges with their ground state (8 atoms, 300 k-points, 9×9×9 k-mesh for the density and further k-points of its own for the field's response): 67 s on 16 vCPUs (AMD EPYC).", "Our DFT code, r²SCAN DFPT Γ-point phonons with their ground state (8 atoms, 12×12×12 k-mesh): 79 s on 16 vCPUs (AMD EPYC).", "pydefect, finite-size charge corrections, 9 runs: 2 s each on 4 vCPUs (AMD EPYC), summing to 18 s.", "Its runs, timed or not, include those on the perfect crystal, and any on an element, but not those behind its hull of competing phases."]}}